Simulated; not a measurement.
{"formula": "NiPd3", "space_group": "I4/mmm", "property": "magnetic ground state among collinear orders", "method": {"name": "r²SCAN", "program": "dft", "known_error": "On metals of V to Ni other than oxides and halides in our tests, it told rightly whether a magnet has a net moment or is an antiferromagnet in 82 of 96, made strong magnets' net moments 14% too large on average, and gave moments to 13 of 22 that have no magnetic order. Its competing phases and elements may have used one too. Put on one zero, their energies agreed within 0.13 meV per atom in nine of ten, but about one magnetic run in fifty ended in another state."}, "notes": ["The moments are spins alone, and a site's is that within a sphere whose radius is about 0.4 of its atom's shortest bond.", "A label such as Pd1 counts that element's sites, in the structure's order.", "Moments that are too large can reverse the polarisation's sign, as they do in iron.", "In our tests r²SCAN made most magnetic metals' net moments too large, a few by over half. A weak moment can be several times too large, and even a large one may not be real."], "caution": "Some of these results are doubtful; see the notes after them.", "structure": {"cell": {"a": 3.829, "c": 7.647}, "sites": [["Ni", "2a", 0, 0, 0], ["Pd", "2b", 0, 0, 0.5], ["Pd", "4d", 0, 0.5, 0.25]], "relaxed_in": "r²SCAN", "starting_structure": "a calculated one from the Alexandria database"}, "values": {"magnetic_order": "ferromagnetic", "kind_of_order_is_decided_in_this_method": true, "net_moment_μB_per_formula_unit": 1.94, "magnetisation_T": 0.4, "site_moments_μB": {"Ni": 1.11, "Pd1": 0.28, "Pd2": 0.34}, "spin_polarisation_at_fermi_level_percent": -75, "list_of_orders": [{"order": "parallel spins", "energy_meV_per_magnetic_atom": 0}, {"order": "spins opposed in 1/4 of the Ni–Ni pairs at 3.83 Å and 1/4 at 4.68 Å", "energy_meV_per_magnetic_atom": 39}, {"order": "spins opposed in half of the Ni–Ni pairs at 3.83 Å and half at 4.68 Å", "energy_meV_per_magnetic_atom": 39}, {"order": "spins opposed in all of the Ni–Ni pairs at 3.83 Å and half at 4.68 Å", "energy_meV_per_magnetic_atom": 64}]}, "ground_state": {"method": "r²SCAN", "program": "dft", "energy_above_hull_meV_per_atom": 44}, "notes_on_the_results": {"notes": ["By their coarse meshes of k-points, the list's energies can be several meV off.", "The polarisation is averaged over about 0.1 eV, and is negative since it favours the minority spin.", "The crystal lies 44 meV per atom above another structure of this formula, one built by analogy with a form of NiPdPt₂, in space group P4/mmm.", "This is the lowest state found from eight collinear starts. The list's distances and energies, per Ni, are from rougher runs with fewer k-points, on the structure relaxed from parallel spins. With the two compared states relaxed and with the full k-points, the best other state of short period lies 35 meV per Ni higher. An order that turns over less often, as with two layers up and two down, lies closer to parallel spins, at +19.1 meV per Ni with the full k-points, but isn't counted as the best other state. The list leaves out further states, from +78 up."]}}